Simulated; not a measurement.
{"formula": "K2Ce(PO4)2", "space_group": "P2_1/c", "property": "electric field gradients and quadrupole couplings", "method": {"name": "r²SCAN", "program": "dft", "known_error": "In our tests on 74 crystals, 83 quadrupole couplings of various elements lay typically 10% from the measured ones, and within 25% four times in five, though small ones can be far off."}, "notes": ["The gradients are for atoms at rest. Vzz is the tensor's principal value of largest size. A coupling is the size of eQVzz/h, for the isotope's tabulated quadrupole moment Q (Stone, IAEA, INDC(NDS)-0833, 2021). A site's number counts its element's sites in the structure's order.", "Spin–orbit coupling is left out, which can move the gradients at and beside Ce. In our tests it moved some heavy elements' by next to nothing, and Bi's in Bi₂Se₃ by over half.", "The remaining notes are on the crystal's structure and ground state.", "The gap in r²SCAN is typically 20 to 30% too narrow, by our tests."], "caution": "Some of these results are doubtful; see the notes after them.", "values": {"sites": {"K1": {"Vzz_1e21_V_per_m2": -3.33, "asymmetry": 0.31, "Vzz_axis": "at 33° to its shortest bond (to O)", "isotope": "39K", "quadrupole_coupling_size_MHz": 4.85, "highest_NQR_line_MHz": 2.46}, "K2": {"Vzz_1e21_V_per_m2": 2.93, "asymmetry": 0.42, "Vzz_axis": "at 80° to its shortest bond (to O)", "isotope": "39K", "quadrupole_coupling_size_MHz": 4.27, "highest_NQR_line_MHz": 2.2}, "Ce": {"Vzz_1e21_V_per_m2": 11.9, "asymmetry": 0.88}, "P1": {"Vzz_1e21_V_per_m2": -0.72, "asymmetry": 0.8}, "P2": {"Vzz_1e21_V_per_m2": 0.77, "asymmetry": 0.97}, "O1": {"Vzz_1e21_V_per_m2": 8.29, "asymmetry": 0.15, "isotope": "17O", "quadrupole_coupling_size_MHz": 5.13, "highest_NQR_line_MHz": 1.53}, "O2": {"Vzz_1e21_V_per_m2": 6.92, "asymmetry": 0.34, "isotope": "17O", "quadrupole_coupling_size_MHz": 4.29, "highest_NQR_line_MHz": 1.26}, "O3": {"Vzz_1e21_V_per_m2": 8.27, "asymmetry": 0.29, "isotope": "17O", "quadrupole_coupling_size_MHz": 5.12, "highest_NQR_line_MHz": 1.51}, "O4": {"Vzz_1e21_V_per_m2": 6.86, "asymmetry": 0.48, "isotope": "17O", "quadrupole_coupling_size_MHz": 4.25, "highest_NQR_line_MHz": 1.22}, "O5": {"Vzz_1e21_V_per_m2": 6.49, "asymmetry": 0.57, "isotope": "17O", "quadrupole_coupling_size_MHz": 4.02, "highest_NQR_line_MHz": 1.14}, "O6": {"Vzz_1e21_V_per_m2": 7.95, "asymmetry": 0.18, "isotope": "17O", "quadrupole_coupling_size_MHz": 4.92, "highest_NQR_line_MHz": 1.47}, "O7": {"Vzz_1e21_V_per_m2": 6.77, "asymmetry": 0.35, "isotope": "17O", "quadrupole_coupling_size_MHz": 4.19, "highest_NQR_line_MHz": 1.23}, "O8": {"Vzz_1e21_V_per_m2": 7.95, "asymmetry": 0.29, "isotope": "17O", "quadrupole_coupling_size_MHz": 4.92, "highest_NQR_line_MHz": 1.45}}}, "structure": {"cell": {"a": 7.631, "b": 10.898, "c": 9.583, "beta": 117.09}, "sites": [["K", "4e", 0.1477, 0.1278, 0.0454], ["K", "4e", 0.3339, 0.1158, 0.4558], ["Ce", "4e", 0.2562, 0.6394, 0.2806], ["P", "4e", 0.0655, 0.6383, 0.8539], ["P", "4e", 0.4642, 0.6304, 0.6375], ["O", "4e", 0.0282, 0.0203, 0.7371], ["O", "4e", 0.0347, 0.2467, 0.2457], ["O", "4e", 0.0547, 0.6426, 0.0106], ["O", "4e", 0.2446, 0.6056, 0.5284], ["O", "4e", 0.2797, 0.6486, 0.8808], ["O", "4e", 0.4381, 0.0217, 0.7498], ["O", "4e", 0.4478, 0.1434, 0.9786], ["O", "4e", 0.4934, 0.7494, 0.7319]], "relaxed_in": "r²SCAN", "starting_structure": "a calculated one from the Materials Project"}, "ground_state": {"method": "r²SCAN", "program": "dft", "energy_above_hull_meV_per_atom": 0, "magnetic_order": "none"}, "notes_on_the_results": {"notes": ["Where the asymmetry is near 1, Vzz's sign and axis say little.", "The remaining notes are on the crystal's structure and ground state.", "Learned potentials relaxed some other structures of this formula and put them higher, and DFT didn't calculate them, so one may still be lower."]}, "run_times": {"this_property": ["r²SCAN single point with electric field gradients (52 atoms, 60 k-points): 33 s on 16 vCPUs (AMD EPYC)."]}}